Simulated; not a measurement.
{"formula": "Na2Sc2PaSe6", "space_group": "C2/m", "property": "electric field gradients and quadrupole couplings", "method": {"name": "r²SCAN+rVV10", "program": "dft", "known_error": "In our tests on 74 crystals, none a known magnet or with a U, 83 quadrupole couplings lay typically 10% from the measured ones, but small ones can be far off, and in four salts with nearly degenerate d orbitals Fe's Mössbauer splittings were mostly 1.6 to 3 times too large."}, "notes": ["The gradients are for atoms at rest. Vzz is the tensor's principal value of largest size. A coupling is the size of eQVzz/h, for the isotope's tabulated quadrupole moment Q (Stone, IAEA, INDC(NDS)-0833, 2021). A site's number counts its element's sites in the structure's order.", "Spin–orbit coupling is left out, which can move the gradients at and beside Pa. In our tests it moved some heavy elements' by next to nothing, and Bi's in Bi₂Se₃ by over half.", "The gradients are those of the magnetic state, whose order, uneven filling of the orbitals or slight distortion can give a site a gradient or an asymmetry that the structure's symmetry forbids. Where it makes a site's atoms differ, the largest is given. An NQR line leaves out the hyperfine field of that order, which would split it.", "The remaining notes are on the crystal's structure and ground state.", "Few compounds of Pa have been made, so a missing competing phase is likelier than usual.", "A partly filled 5f shell has several states in r²SCAN, and a calculation can end in one that is up to 0.1 eV per atom above the lowest, with another gap and another ranking of the magnetic orders.", "r²SCAN puts the filled 5f levels of protactinium too high and the empty ones too low, so the real gap may be much wider than r²SCAN's.", "The ground state's two gaps alone don't show whether spin–orbit coupling has inverted the bands.", "With spin–orbit coupling a gap in r²SCAN+rVV10 is usually too narrow, unless the bands are inverted, so it needn't be nearer the real one than the gap without.", "r²SCAN+rVV10 can choose the wrong magnetic order, or give one to a crystal that really has none."], "caution": "The crystal's structure or ground state is in some doubt; see the notes after the results.", "values": {"sites": {"Na": {"Vzz_1e21_V_per_m2": -0.183, "asymmetry": 0.33, "Vzz_axis": "at 45° to its shortest bond (to Se)", "isotope": "23Na", "quadrupole_coupling_size_MHz": 0.459, "highest_NQR_line_MHz": 0.234}, "Sc": {"Vzz_1e21_V_per_m2": 0.32, "asymmetry": 0.31, "isotope": "45Sc", "quadrupole_coupling_size_MHz": 1.7, "highest_NQR_line_MHz": 0.36}, "Pa": {"Vzz_1e21_V_per_m2": null}, "Se1": {"Vzz_1e21_V_per_m2": -5.96, "asymmetry": 0.18}, "Se2": {"Vzz_1e21_V_per_m2": -4.17, "asymmetry": 0.59}}}, "structure": {"cell": {"a": 6.873, "b": 11.987, "c": 7.243, "beta": 108.29}, "sites": [["Na", "4g", 0, 0.1639, 0], ["Sc", "4h", 0, 0.3332, 0.5], ["Pa", "2c", 0, 0, 0.5], ["Se", "4i", 0.2734, 0, 0.2752], ["Se", "8j", 0.2457, 0.1733, 0.724]], "relaxed_in": "r²SCAN+rVV10", "starting_structure": "a calculated one from the Alexandria database"}, "ground_state": {"method": "r²SCAN+rVV10", "program": "dft", "energy_above_hull_meV_per_atom": 30, "magnetic_order": "ferromagnetic", "kind_of_order_is_decided_in_this_method": false}, "notes_on_the_results": {"notes": ["In 10²¹ V/m², Vzz comes out as +10.3 (asymmetry 0.24) at Pa. That isn't given as a value, since the f shell may be partly filled, and this calculation can't be relied on for which of its orbitals are filled.", "The remaining notes are on the crystal's structure and ground state.", "The ground state's moments on protactinium are the spins alone, without the orbital moments that spin–orbit coupling brings. The real moments on protactinium, and their order, may be quite different, or they may vanish.", "The magnetic order is undecided, since the lowest states are too close to rank with confidence."]}, "run_times": {"this_property": ["r²SCAN+rVV10 single point with electric field gradients (11 atoms, 160 k-points, spin-polarised): 44 s on 16 vCPUs (Intel Xeon)."]}}